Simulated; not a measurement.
{"formula": "ScCoRh2C", "space_group": "P4/mmm", "property": "orbital make-up of the electronic states", "method": {"name": "r²SCAN, with Löwdin's projections of the states", "program": "our DFT code", "known_error": "In our tests on 61 crystals, our DFT code and VASP agreed within 0.05 eV on a centre and 1 point on a share nine times in ten, but another choice of orbitals often changes a share by 10 to 60% of itself, and typically moves a centre by 0.1 eV, or by 0.3 for an early metal's d and 0.7 for a metal's p."}, "notes": ["Our DFT code projects the states on free atoms' orbitals, made orthogonal by Löwdin's method, and our own script averages over energy, so counts and shares are approximate.", "A shell's centre is the mean energy of the middle 80% of its filled states, over all its element's atoms, and its marks are the means around their 10% and 90% points. Its count includes its share of the bonds, so a formally empty shell has one too.", "Energies are from the Fermi level, and states are counted down to −12 eV, or −17 for Sc 3d and C 2p. A shell may have gaps between its marks, so its centre is a mean and needn't be a level. Weight in a distant band can pull a mark far out, and the centre too.", "Densities of states are of both spins, and are converged to about 5%, except beside narrow peaks and in dips. Those at the Fermi level are averaged over about 0.1 eV, so beside a steep edge they take in its tail.", "The rest of the states lies in shells that aren't named, such as most elements' outer s, or in no orbital, as between the atoms. Most metals' empty p shells aren't projected on, so their neighbours' counts and shares take in part of that weight.", "The d shell of Sc is wide enough to take in part of the neighbours' states, so its weight in the filled states and at the Fermi level can be too high.", "The remaining notes are on the crystal's structure and ground state.", "r²SCAN puts the magnetic metals Cr, Fe and Co too low in energy beside many of their compounds, so one that has been made can seem unstable, most of all where that element is among its competing phases.", "r²SCAN can give a metal moments that are too large, or that the real one lacks, and can choose the wrong order."], "values": {"filled_shells": {"Sc 3d": {"electrons_per_atom": 1.7, "centre_eV": -3.06, "lower_mark_eV": -5.2, "upper_mark_eV": -1.1}, "Co 3d": {"electrons_per_atom": 7.8, "centre_eV": -2.09, "lower_mark_eV": -4.5, "upper_mark_eV": -0.7}, "Rh 4d": {"electrons_per_atom": 8.1, "centre_eV": -3.35, "lower_mark_eV": -5.9, "upper_mark_eV": -1.3}, "C 2p": {"electrons_per_atom": 3.3, "centre_eV": -6.1, "lower_mark_eV": -7.7, "upper_mark_eV": -3.1}}, "states_at_the_fermi_level_per_eV_per_atom": 0.28, "mean_states_per_eV_per_atom_in_ranges_from_the_fermi_level": {"−1.5 to 0 eV": 0.74, "−0.3 to 0 eV": 0.29, "0 to 0.3 eV": 0.27, "0 to 1.5 eV": 0.63}, "shares_at_the_fermi_level_percent": {"Rh 4d": 51, "Co 3d": 32, "C 2p": 7, "Sc 3d": 3, "the rest": 7}, "states_at_the_fermi_level_per_eV_per_atom_of_its_element": {"Sc 3d": 0.046, "Co 3d": 0.44, "Rh 4d": 0.35, "C 2p": 0.095}}, "structure": {"cell": {"a": 4.089, "c": 3.787}, "sites": [["Sc", "1a", 0, 0, 0], ["Co", "1c", 0.5, 0.5, 0], ["Rh", "2e", 0, 0.5, 0.5], ["C", "1d", 0.5, 0.5, 0.5]], "relaxed_in": "r²SCAN", "starting_structure": "a calculated one from the Alexandria database"}, "ground_state": {"method": "r²SCAN", "program": "our DFT code", "energy_above_hull_meV_per_atom": 122, "magnetic_order": "antiferromagnetic"}, "notes_on_the_results": {"notes": ["Within 1.5 eV of the Fermi level the density of states, per eV and atom and averaged over about 0.1 eV, is highest (1.31) at −1.45 eV. Within 1.5 eV of the Fermi level it is lowest (0.23) at +0.10 eV."]}, "run_times": {"this_property": ["Our DFT code, r²SCAN single point with density of states (10 atoms, 9×9×9 k-mesh, 16×16×16 k-mesh for the density of states, spin-polarised): 70 s on 16 vCPUs (Intel Xeon)."]}}